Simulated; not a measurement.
{"material": "amorphous SiO₂/largely crystalline HfO₂ with an oxide layer of 50% Lu and 50% Mo", "family": "dipole layers between amorphous silica and largely crystalline hafnia", "design": {"dopant": "Lu", "codopant": "Mo", "share": 50}, "added_cations_1e14_per_cm2": {"Lu": 3.63, "Mo": 3.63}, "method": "Learned potentials made this structure. NEP89 quenched the two films, and PET-MAD relaxed them, and then, with every mass set to 25 u, melted the middle of the stack at 5000 K, held it at 3200 K for 4.5 ps, cooled it to 1400 K in 9 ps and then to 100 K, and relaxed it. r²SCAN at 500 eV (PAW, Γ point, dipole correction) then relaxed it for up to 12 steps, towards 0.12 eV/Å. Atoms tagged 0 stayed where the potentials put them, and those tagged 2 moved as one body. The undoped stacks' and crystalline oxides' values were calculated beforehand in the DFT code, with the same PAW files. A threshold shift is the vacuum step of a blank, which is the same stack with a layer of HfO₂, less this stack's.", "check_against_measurements": "This method missed its check: for six elements, differences between mean shifts were 0.32 V off, where 0.25 was allowed and predicting no change gives 0.44. That supports a large change's direction, and not its size. The other quantities are unchecked. No measured shift was compared for Lu. No measured shift was compared for Mo.", "limits": "There is no silicon channel, gate metal or fixed charge, and the layer was put at the interface by hand. The potentials have no explicit long-range electrostatics. PET-MAD's energies favour large dipoles more than r²SCAN's do, so it probably exaggerates differences between layers. The slab's free faces can set its gap. The melt's height is fixed by an assumed volume for each oxide, which the added thickness mostly repeats.", "note": "This is one small glass. Its step scatters from glass to glass by 0.6 to 1.2 V, depending on the layer, so only the mean of many is a prediction. A state's shares are as the DFT code divides it among the atoms, and another division would give other shares.", "zero_of_the_shifts": "The blank only adds HfO₂ to HfO₂, which should shift nothing, yet its vacuum step lies 0.26 ± 0.05 V from that of the stack with no layer, for an unknown cause. So the zero of these shifts is unsure by about that much, and those from the blank were mostly more negative than the measured ones. This layer's mean shift is negative from the blank and positive from the stack with no layer, so the calculation doesn't show which way it moves a threshold.", "threshold_shift_of_all_cells_V": {"mean": -0.122, "standard_error": 0.081, "cells": 127, "mean_from_the_stack_with_no_layer": 0.147}, "r2SCAN": {"vacuum_step_hafnia_less_silica_eV": -2.212, "slab_gap_eV": 2.042, "highest_filled_state_shares": {"Si": 0.03, "O": 0.89, "Hf": 0.0, "Mo": 0.0, "Lu": 0.07}, "lowest_empty_state_shares": {"Si": 0.01, "O": 0.41, "Hf": 0.03, "Mo": 0.55, "Lu": 0.0}, "threshold_shift_V": 0.191, "largest_force_left_eV_per_angstrom": 0.114, "dopants": {"Lu": {"effective_coordination_number": 5.54, "oxygen_bond_angstrom": 2.228, "share_of_its_oxygens_on_Si": 0.57, "share_of_its_oxygens_on_Hf": 0.26}, "Mo": {"effective_coordination_number": 4.03, "oxygen_bond_angstrom": 1.78, "share_of_its_oxygens_on_Si": 0.12, "share_of_its_oxygens_on_Hf": 0.47}}, "Si_O_Si_bridges": 39, "oxygens_on_one_Si": 19, "O_O_bonds": 0}, "structure_from_the_learned_potentials": {"cell_angstrom": [10.5, 10.5, 30.0], "elements": "Si O O Si O O Si O O O O O O O O O O O Si Si O Si O O O O Si Si O O Si O O Si Si O Si O Si Si O O O O Si Si O O O O O O O Si Si O O O Si Si Si O O Si O O O Si O O O Si O Hf Hf O Hf O O O Hf O O Hf O O O O O O Hf Hf Hf O O O O Hf O Hf Hf O O Hf Hf O O Hf O Hf Hf O Hf O Hf O Hf O O O O O Hf O O Hf O O O Hf O O O O O O O O O O O Hf O Hf O Mo O O O O O O O O O O Mo O O Lu Mo O Lu Lu Lu Mo O O O O", "tags": "11011001011100100110111101100100010001010000011110010010001101101000101011122212211221222112121122221112122112222112111122112212112121122122111211111111111111111111111111", "positions_angstrom": [[5.285, 9.341, 11.147], [3.427, 6.438, 10.04], [6.627, 9.704, 5.508], [7.698, 8.427, 15.242], [6.401, 5.583, 12.74], [6.718, 4.893, 7.702], [4.509, 2.993, 8.415], [5.91, 2.837, 9.186], [7.6, 8.615, 7.799], [6.734, 7.07, 14.835], [4.535, 4.277, 11.302], [6.509, 8.734, 10.28], [5.556, 5.339, 5.364], [1.045, 4.351, 6.025], [4.178, 9.758, 9.988], [8.348, 3.036, 8.365], [1.243, 9.675, 5.639], [7.153, 4.61, 10.408], [9.652, 6.386, 10.451], [0.204, 8.68, 6.415], [3.215, 6.013, 12.624], [5.22, 8.849, 17.317], [5.541, 0.212, 11.999], [10.114, 4.964, 9.811], [4.457, 6.346, 7.484], [3.4, 2.883, 16.551], [3.197, 5.273, 11.199], [7.862, 9.688, 6.584], [9.864, 2.401, 6.328], [9.243, 6.154, 12.017], [4.021, 10.445, 8.524], [7.293, 3.114, 5.916], [2.915, 6.08, 5.391], [0.67, 3.716, 9.901], [3.371, 5.82, 8.547], [4.822, 3.277, 6.835], [7.117, 3.914, 8.945], [0.892, 10.293, 10.25], [1.555, 5.878, 6.281], [6.164, 4.292, 11.696], [3.652, 4.265, 8.964], [3.831, 10.454, 5.404], [1.917, 5.953, 7.862], [3.85, 1.557, 8.614], [6.113, 4.17, 6.363], [0.91, 1.09, 11.298], [8.349, 6.925, 9.63], [0.264, 7.591, 10.307], [2.424, 10.446, 20.288], [1.891, 1.73, 6.257], [5.171, 9.845, 7.543], [2.442, 1.516, 11.454], [8.015, 0.734, 7.073], [0.844, 2.901, 6.761], [9.202, 5.221, 18.1], [9.223, 9.119, 5.906], [2.683, 10.059, 7.689], [0.941, 3.118, 8.375], [0.052, 9.085, 9.627], [7.807, 8.439, 9.391], [2.395, 0.167, 6.202], [1.887, 4.392, 10.807], [4.632, 5.269, 15.186], [8.362, 2.306, 6.894], [7.654, 9.627, 14.097], [4.749, 7.971, 5.485], [0.517, 7.113, 6.023], [4.431, 6.442, 5.87], [8.978, 9.455, 9.871], [0.293, 8.938, 8.022], [0.129, 2.418, 10.684], [5.069, 9.499, 5.944], [5.636, 9.292, 18.881], [9.165, 2.078, 19.994], [0.521, 5.5, 20.407], [3.714, 9.068, 22.816], [4.831, 7.32, 23.105], [6.196, 0.317, 24.577], [4.012, 9.953, 17.176], [3.712, 5.574, 22.817], [4.829, 0.319, 23.102], [3.457, 5.048, 18.136], [8.256, 8.949, 19.011], [7.495, 9.062, 24.206], [3.714, 2.071, 22.815], [9.178, 0.834, 18.167], [8.964, 5.566, 22.817], [6.24, 2.063, 22.619], [8.639, 0.313, 24.628], [2.253, 6.926, 20.178], [8.272, 5.993, 13.676], [2.246, 9.067, 24.21], [3.942, 5.531, 20.01], [3.39, 3.821, 24.629], [2.16, 4.21, 20.222], [7.649, 0.694, 20.48], [8.639, 3.811, 24.627], [4.829, 3.822, 23.103], [8.644, 7.315, 24.634], [7.491, 2.062, 24.203], [2.101, 3.656, 18.009], [6.41, 9.156, 16.198], [2.979, 2.095, 19.038], [2.244, 2.069, 24.205], [6.074, 2.216, 20.488], [0.948, 3.82, 24.579], [8.966, 9.062, 22.816], [1.378, 8.669, 20.527], [10.243, 3.646, 21.042], [10.083, 7.314, 23.108], [10.079, 3.814, 23.104], [0.995, 9.058, 22.626], [7.494, 5.564, 24.206], [9.276, 1.518, 15.337], [6.742, 9.323, 20.564], [3.395, 7.322, 24.636], [1.593, 1.905, 20.554], [7.548, 7.553, 20.908], [4.892, 3.874, 20.993], [5.068, 0.315, 20.946], [6.242, 9.061, 22.622], [6.202, 7.315, 24.579], [4.715, 6.596, 13.756], [4.95, 7.02, 21.0], [6.198, 3.818, 24.577], [2.243, 5.57, 24.209], [0.7, 3.326, 16.213], [0.99, 2.063, 22.621], [8.88, 3.588, 17.624], [7.052, 5.714, 20.662], [6.242, 5.565, 22.621], [6.264, 3.635, 16.091], [0.992, 5.563, 22.623], [7.654, 3.41, 20.392], [1.151, 9.975, 15.542], [3.39, 0.321, 24.627], [8.963, 2.062, 22.813], [0.495, 2.4, 18.989], [0.952, 7.314, 24.584], [0.948, 0.319, 24.578], [10.368, 0.668, 20.922], [4.11, 0.407, 18.962], [3.306, 0.202, 13.733], [10.08, 0.314, 23.104], [8.956, 9.113, 16.314], [9.436, 9.621, 17.989], [6.332, 2.897, 12.386], [3.789, 3.272, 13.816], [5.919, 5.434, 19.11], [0.376, 5.204, 18.266], [8.256, 6.05, 17.127], [3.796, 8.225, 14.772], [4.849, 7.334, 17.299], [8.929, 5.545, 19.67], [5.322, 1.449, 14.904], [5.031, 8.327, 12.418], [9.502, 3.128, 15.911], [10.381, 7.383, 21.021], [9.048, 7.636, 14.466], [9.86, 9.961, 14.074], [4.696, 3.083, 15.34], [0.499, 9.047, 18.684], [5.998, 5.646, 16.946], [5.527, 10.003, 14.06], [4.293, 1.998, 12.205], [2.383, 9.372, 14.413], [1.279, 8.73, 13.256], [5.543, 1.709, 18.698], [0.076, 0.643, 12.616], [9.011, 4.338, 14.661]]}, "structure_after_r2SCAN": {"cell_angstrom": [10.5, 10.5, 30.0], "elements": "Si O O Si O O Si O O O O O O O O O O O Si Si O Si O O O O Si Si O O Si O O Si Si O Si O Si Si O O O O Si Si O O O O O O O Si Si O O O Si Si Si O O Si O O O Si O O O Si O Hf Hf O Hf O O O Hf O O Hf O O O O O O Hf Hf Hf O O O O Hf O Hf Hf O O Hf Hf O O Hf O Hf Hf O Hf O Hf O Hf O O O O O Hf O O Hf O O O Hf O O O O O O O O O O O Hf O Hf O Mo O O O O O O O O O O Mo O O Lu Mo O Lu Lu Lu Mo O O O O", "tags": "11011001011100100110111101100100010001010000011110010010001101101000101011122212211221222112121122221112122112222112111122112212112121122122111211111111111111111111111111", "positions_angstrom": [[5.309, 9.384, 11.107], [3.429, 6.473, 10.02], [6.627, 9.704, 5.508], [7.728, 8.477, 15.085], [6.423, 5.702, 12.662], [6.718, 4.893, 7.702], [4.509, 2.993, 8.415], [5.902, 2.851, 9.206], [7.6, 8.615, 7.799], [6.772, 7.104, 14.776], [4.56, 4.378, 11.276], [6.532, 8.745, 10.275], [5.556, 5.339, 5.364], [1.045, 4.351, 6.025], [4.172, 9.745, 9.976], [8.348, 3.036, 8.365], [1.243, 9.675, 5.639], [7.178, 4.646, 10.382], [9.704, 6.423, 10.404], [0.204, 8.68, 6.415], [3.19, 6.09, 12.598], [5.248, 8.88, 17.151], [5.586, 0.266, 11.922], [10.155, 5.016, 9.735], [4.457, 6.346, 7.484], [3.488, 2.885, 16.422], [3.194, 5.324, 11.184], [7.862, 9.688, 6.584], [9.864, 2.401, 6.328], [9.309, 6.128, 11.96], [4.021, 10.445, 8.524], [7.293, 3.114, 5.916], [2.915, 6.08, 5.391], [0.688, 3.756, 9.878], [3.371, 5.82, 8.547], [4.822, 3.277, 6.835], [7.117, 3.914, 8.945], [0.906, 10.361, 10.206], [1.555, 5.878, 6.281], [6.178, 4.387, 11.663], [3.652, 4.265, 8.964], [3.831, 10.454, 5.404], [1.917, 5.953, 7.862], [3.85, 1.557, 8.614], [6.113, 4.17, 6.363], [0.983, 1.163, 11.239], [8.385, 6.96, 9.622], [0.294, 7.649, 10.314], [2.478, 10.471, 20.079], [1.891, 1.73, 6.257], [5.171, 9.845, 7.543], [2.516, 1.596, 11.338], [8.015, 0.734, 7.073], [0.844, 2.901, 6.761], [9.296, 5.265, 17.901], [9.223, 9.119, 5.906], [2.683, 10.059, 7.689], [0.941, 3.118, 8.375], [0.07, 9.131, 9.616], [7.83, 8.465, 9.384], [2.395, 0.167, 6.202], [1.886, 4.446, 10.803], [4.67, 5.316, 15.076], [8.362, 2.306, 6.894], [7.66, 9.677, 13.951], [4.749, 7.971, 5.485], [0.517, 7.113, 6.023], [4.431, 6.442, 5.87], [8.992, 9.491, 9.863], [0.293, 8.938, 8.022], [0.139, 2.478, 10.692], [5.069, 9.499, 5.944], [5.662, 9.329, 18.704], [9.224, 2.108, 19.793], [0.593, 5.538, 20.207], [3.78, 9.109, 22.609], [4.897, 7.36, 22.898], [6.262, 0.358, 24.371], [4.053, 9.993, 16.983], [3.778, 5.614, 22.61], [4.895, 0.359, 22.896], [3.481, 5.101, 17.946], [8.289, 9.008, 18.808], [7.561, 9.103, 23.999], [3.78, 2.112, 22.608], [9.234, 0.886, 17.99], [9.03, 5.606, 22.61], [6.306, 2.104, 22.412], [8.705, 0.353, 24.421], [2.311, 6.972, 19.964], [8.303, 6.025, 13.579], [2.312, 9.108, 24.003], [3.996, 5.583, 19.799], [3.456, 3.861, 24.422], [2.232, 4.264, 20.05], [7.7, 0.73, 20.28], [8.705, 3.852, 24.42], [4.894, 3.862, 22.896], [8.71, 7.355, 24.427], [7.557, 2.103, 23.997], [2.173, 3.678, 17.817], [6.437, 9.219, 16.046], [3.067, 2.159, 18.9], [2.309, 2.11, 23.998], [6.128, 2.256, 20.273], [1.013, 3.86, 24.372], [9.031, 9.103, 22.609], [1.434, 8.708, 20.309], [10.316, 3.678, 20.838], [10.149, 7.355, 22.901], [10.145, 3.855, 22.897], [1.06, 9.098, 22.419], [7.56, 5.604, 23.999], [9.323, 1.53, 15.181], [6.795, 9.35, 20.358], [3.461, 7.362, 24.429], [1.653, 1.954, 20.36], [7.603, 7.581, 20.699], [4.971, 3.924, 20.788], [5.12, 0.366, 20.747], [6.308, 9.101, 22.415], [6.268, 7.355, 24.372], [4.702, 6.685, 13.674], [5.008, 7.07, 20.8], [6.263, 3.858, 24.37], [2.309, 5.61, 24.002], [0.799, 3.335, 16.027], [1.056, 2.103, 22.414], [8.967, 3.645, 17.425], [7.118, 5.736, 20.452], [6.307, 5.605, 22.414], [6.317, 3.703, 15.926], [1.058, 5.604, 22.416], [7.716, 3.437, 20.176], [1.134, 10.019, 15.486], [3.455, 0.361, 24.421], [9.029, 2.102, 22.606], [0.572, 2.437, 18.793], [1.018, 7.354, 24.377], [1.014, 0.36, 24.372], [10.428, 0.711, 20.728], [4.158, 0.449, 18.77], [3.304, 0.228, 13.654], [10.145, 0.354, 22.897], [8.972, 9.155, 16.145], [9.486, 9.67, 17.8], [6.349, 3.022, 12.409], [3.702, 3.421, 13.719], [5.988, 5.484, 18.902], [0.461, 5.246, 18.071], [8.373, 6.122, 16.936], [3.763, 8.249, 14.73], [4.9, 7.362, 17.154], [9.001, 5.574, 19.47], [5.331, 1.597, 14.594], [5.034, 8.395, 12.392], [9.601, 3.144, 15.732], [10.446, 7.419, 20.819], [9.067, 7.691, 14.3], [9.877, 10.029, 13.965], [4.72, 3.207, 15.176], [0.542, 9.069, 18.484], [6.124, 5.718, 16.75], [5.536, 10.083, 14.0], [4.334, 2.05, 12.219], [2.371, 9.412, 14.356], [1.284, 8.749, 13.198], [5.604, 1.734, 18.49], [0.224, 0.721, 12.598], [9.102, 4.375, 14.527]]}, "run_times": ["melt and quench of 2 cells with the learned potential PET-MAD, 64 runs (170 atoms): 2,502 to 6,261 s each on 4 vCPUs (AMD EPYC, Intel Xeon).", "r²SCAN relaxation, 128 runs (170 atoms): 121 to 1,230 s each on 16 vCPUs (AMD EPYC, Intel Xeon).", "HSE06 single point, 4 runs (170 atoms): 420 to 879 s each on 16 vCPUs (AMD EPYC)."]}